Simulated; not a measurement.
{"subject": "a clean grain boundary", "material": "Cu (fcc)", "boundary": "Σ41 (540)[001] symmetric tilt boundary", "method": "Plane-wave PAW DFT in our DFT code, at 0 K, without vibrations or spin–orbit coupling. The cell is a periodic bicrystal of 178 atoms, with two equivalent boundaries about 13 Å apart. r²SCAN relaxed its atoms (to 0.01 eV/Å, from a shaken start in place of the program's test for saddles) and its third vector, with the other two held at r²SCAN's bulk lattice. The boundary's energy is the bicrystal's excess over the perfect crystal, on the same k-points in the plane. The work of separation is the energy to part one boundary into two faces in the same repeat, so it has no plastic work and no larger reconstruction. The faces are as the cut leaves them, and may keep part of the boundary. r²SCAN relaxed the faces on a coarser mesh, and their energy is on the bicrystal's. The values in PBEsol and RPBE are single points on r²SCAN's structures, scaled evenly to each method's own bulk volume. The bicrystal's mesh has 42 k-points, a Gaussian smearing of 0.15 eV is extrapolated to none, and the smooth cutoff's middle is 450 eV in r²SCAN, 450 eV in PBEsol and 450 eV in RPBE. The search for lower electronic states was on for these energies.", "search": "Potentials only proposed the structures. 5,031 trials, many with annealing, varied the grains' slide and the boundary's number of atoms, in repeats of up to 2 coincidence cells. Most ran on the learned potential NEP89, and the learned potential PET-MAD ranked the best. The first two searches, which were independent, ended on the same energy. r²SCAN relaxed 7 candidates, and this is the lowest that ended soundly, or the simplest within 0.003 J/m² plus 0.7% of it. The cut is the weakest that the potential found among 133 flat and wavy ones, with the two weakest compared in r²SCAN.", "lab_check": "This sort missed its lab check, of clean boundaries in metals. The median of three of our higher-energy boundaries stood for a polycrystal. The energies were measured hot, and ours are at 0 K. Works of separation are unchecked.", "our_tests": "These are of samples from all our crystals. Of 62 boundaries searched again, about three times as long and from other seeds, 4 fell by 3 to 5% in energy and no other by over 1%. In 30, grains 1.7 times as thick changed the energy by 1.3% on average (at most 6.5%), and the excess volume by 0.03 Å (10% of its mean). Relaxing 13 again, with no symmetry and the program's own tolerances and test for saddles, left 12 within 0.5%, while one grain of the other transformed. On six, VASP's r²SCAN was within 3% of our DFT code's in the work of separation, and in the energy within 4%, or 0.003 J/m² for a twin of 0.02.", "doubts": ["Some of these results are doubtful; see the notes after them."], "geometry": {"relation": "The upper grain is the lower one turned by 180° about the boundary's normal.", "disorientation_deg": 12.7, "lower_grain's_directions": {"x": "[001]", "y": "[4-50]"}, "r²SCAN_lattice_constants_A": [3.576, 3.576, 3.576], "in_series": ["symmetric tilt about [001], at 77.3° (the tilt angle, which is 0° on (100))"]}, "boundary_energy_J_m2": {"r²SCAN": 0.585, "PBEsol": 0.61, "RPBE": 0.48}, "work_of_separation_J_m2": {"r²SCAN": 3.23, "PBEsol": 3.4, "RPBE": 2.29}, "agreement": "The methods agree on the sign of the boundary's energy, and span 22% of r²SCAN's value. The methods agree on the sign of the work of separation, and span 34% of r²SCAN's value.", "r²SCAN_form": {"about": "A bond joins atoms within 3.05 Å. An atom is disturbed if its nearest shells, of twelve or more atoms, lie, as a root mean square, over a tenth of the shortest bond from their places in either grain. A hole's radius is the distance from its middle to the nearest nucleus. Counts are for one boundary.", "excess_volume_A3_per_A2": 0.14, "repeat_in_coincidence_cells": 2, "repeat's_area_A2": 81.9, "the_boundary's_plane_is": "a mirror", "disturbed_atoms_per_nm2": 24.4, "net_bonds_missing_per_nm2": 4.9, "bonds_cut_in_separation_per_nm2": 63.5, "shortest_distances_A": {"bicrystal": {"Cu–Cu": 2.29}, "bulk": {"Cu–Cu": 2.53}}, "roomiest_hole's_radius_A": {"bicrystal": 2.03, "bulk": 1.79}}, "r²SCAN_sites": {"about": "The 12 most disturbed of the boundary's unlike sites, and then the bulk's.", "columns": ["element", "height_over_the_boundary_A", "in_each_repeat", "bonds", "shortest_bond_A", "mean_bond_A", "voronoi_volume_A3", "bader_charge_e"], "rows": [["Cu", 0.0, 1, 11, 2.29, 2.49, 11.1, -0.07], ["Cu", 0.0, 1, 13, 2.4, 2.69, 13.2, 0.07], ["Cu", 0.0, 1, 13, 2.4, 2.69, 13.2, 0.07], ["Cu", 1.18, 2, 11, 2.35, 2.49, 11.3, -0.02], ["Cu", 1.18, 2, 11, 2.36, 2.49, 11.3, -0.02], ["Cu", 1.94, 2, 11, 2.39, 2.53, 12.0, -0.01], ["Cu", 2.29, 2, 10, 2.29, 2.44, 11.1, -0.04], ["Cu", 0.0, 1, 11, 2.46, 2.51, 11.9, 0.02], ["Cu", 1.3, 2, 13, 2.55, 2.65, 12.8, 0.03], ["Cu", 0.0, 1, 12, 2.54, 2.58, 12.1, 0.0], ["Cu", 0.0, 1, 12, 2.54, 2.58, 12.1, 0.0], ["Cu", 2.9, 2, 12, 2.39, 2.58, 11.9, 0.02], ["Cu", "bulk", null, 12, 2.53, 2.53, 11.4, 0.0]]}, "r²SCAN_other_forms": [{"repeat_in_coincidence_cells": 1, "boundary_energy_J_m2": 0.614, "excess_volume_A3_per_A2": 0.15}, {"repeat_in_coincidence_cells": 1, "boundary_energy_J_m2": 0.64, "excess_volume_A3_per_A2": 0.15}], "r²SCAN_structure": {"about": "The relaxed bicrystal, in Cartesian Å. One boundary lies at z = 12.57, and the other at about 0.", "cell": [[7.151, 0.0, 0.0], [-1.788, 11.448, 0.0], [0.0, 0.0, 25.132]], "atoms": ["Cu 0.52 0.04 0.00", "Cu -0.89 6.27 0.00", "Cu -0.89 8.88 0.00", "Cu 2.68 3.72 0.00", "Cu 4.84 0.04 0.00", "Cu 2.68 6.27 0.00", "Cu 2.69 1.07 0.00", "Cu 2.68 8.88 0.00", "Cu 6.26 3.67 0.00", "Cu 0.92 2.41 1.18", "Cu 4.45 2.40 1.18", "Cu 0.89 4.96 1.25", "Cu 4.48 4.95 1.25", "Cu 0.90 7.54 1.26", "Cu 4.47 7.50 1.26", "Cu 0.89 10.20 1.30", "Cu 4.48 10.01 1.40", "Cu 6.26 1.05 1.94", "Cu 2.68 1.10 2.29", "Cu 6.26 3.58 2.46", "Cu 2.68 3.62 2.48", "Cu 2.68 6.14 2.51", "Cu -0.89 6.14 2.52", "Cu 2.66 8.68 2.57", "Cu -0.87 8.68 2.57", "Cu 2.72 11.15 2.90", "Cu -0.93 11.15 2.92", "Cu 0.87 2.20 3.59", "Cu 4.49 2.20 3.59", "Cu 4.48 4.74 3.75", "Cu 0.89 4.74 3.75", "Cu 4.47 7.27 3.79", "Cu 0.90 7.28 3.80", "Cu 0.89 9.82 3.95", "Cu 4.47 9.77 3.99", "Cu 6.26 0.81 4.51", "Cu 2.68 0.82 4.64", "Cu 2.68 3.33 4.94", "Cu 6.25 3.33 4.95", "Cu 2.68 5.87 5.03", "Cu -0.89 5.87 5.03", "Cu -0.88 8.40 5.11", "Cu 2.67 8.40 5.12", "Cu 2.70 10.89 5.46", "Cu -0.91 10.89 5.51", "Cu 0.89 1.94 6.05", "Cu 4.48 1.92 6.06", "Cu 4.47 4.45 6.25", "Cu 0.90 4.45 6.26", "Cu 4.47 6.99 6.31", "Cu 0.90 6.99 6.31", "Cu 0.89 9.53 6.50", "Cu 4.48 9.51 6.51", "Cu 6.27 0.56 7.06", "Cu 2.67 0.56 7.10", "Cu 2.69 3.05 7.45", "Cu 6.25 3.05 7.45", "Cu 6.26 5.58 7.53", "Cu 2.68 5.58 7.54", "Cu -0.89 8.11 7.62", "Cu 2.68 8.12 7.63", "Cu 2.69 10.63 7.92", "Cu -0.90 10.64 8.06", "Cu 0.89 1.68 8.58", "Cu 4.47 1.63 8.61", "Cu 4.47 4.17 8.77", "Cu 0.89 4.17 8.77", "Cu 4.48 6.70 8.81", "Cu 0.89 6.70 8.82", "Cu 0.87 9.25 8.98", "Cu 4.49 9.24 8.98", "Cu 6.30 0.30 9.64", "Cu 2.64 0.30 9.66", "Cu 6.23 2.77 10.00", "Cu 2.70 2.77 10.00", "Cu 6.25 5.31 10.05", "Cu 2.68 5.31 10.06", "Cu 2.68 7.83 10.09", "Cu -0.90 7.87 10.11", "Cu 2.68 10.35 10.27", "Cu -0.90 10.40 10.63", "Cu 0.89 1.44 11.16", "Cu 4.47 1.25 11.27", "Cu 0.89 3.95 11.30", "Cu 4.47 3.91 11.31", "Cu 4.47 6.49 11.32", "Cu 0.88 6.50 11.32", "Cu 0.92 9.04 11.39", "Cu 4.44 9.04 11.39", "Cu 4.84 11.41 12.57", "Cu 6.25 5.18 12.57", "Cu 6.25 2.57 12.57", "Cu 2.68 7.72 12.57", "Cu 0.52 11.41 12.57", "Cu 2.68 5.17 12.57", "Cu 2.68 10.37 12.57", "Cu 2.69 2.57 12.57", "Cu -0.90 7.78 12.57", "Cu 4.44 9.04 13.74", "Cu 0.92 9.04 13.74", "Cu 4.47 6.49 13.81", "Cu 0.88 6.50 13.81", "Cu 4.47 3.91 13.82", "Cu 0.89 3.95 13.83", "Cu 4.47 1.25 13.86", "Cu 0.89 1.44 13.97", "Cu -0.90 10.40 14.50", "Cu 2.68 10.35 14.86", "Cu -0.90 7.87 15.02", "Cu 2.68 7.83 15.04", "Cu 2.68 5.31 15.08", "Cu 6.25 5.31 15.08", "Cu 2.70 2.77 15.13", "Cu 6.23 2.77 15.13", "Cu 2.64 0.30 15.47", "Cu 6.30 0.30 15.49", "Cu 4.49 9.24 16.15", "Cu 0.87 9.25 16.16", "Cu 0.89 6.70 16.32", "Cu 4.48 6.70 16.32", "Cu 0.89 4.17 16.36", "Cu 4.47 4.17 16.36", "Cu 4.47 1.63 16.52", "Cu 0.89 1.68 16.55", "Cu -0.90 10.64 17.08", "Cu 2.69 10.63 17.21", "Cu 2.68 8.12 17.50", "Cu -0.89 8.11 17.51", "Cu 2.68 5.58 17.59", "Cu 6.26 5.58 17.60", "Cu 6.25 3.05 17.68", "Cu 2.69 3.05 17.68", "Cu 2.67 0.56 18.03", "Cu 6.27 0.56 18.08", "Cu 4.48 9.51 18.62", "Cu 0.89 9.53 18.63", "Cu 0.90 6.99 18.82", "Cu 4.47 6.99 18.82", "Cu 0.90 4.45 18.88", "Cu 4.47 4.45 18.88", "Cu 4.48 1.92 19.07", "Cu 0.89 1.94 19.08", "Cu -0.91 10.89 19.62", "Cu 2.70 10.89 19.67", "Cu 2.67 8.40 20.02", "Cu -0.88 8.40 20.02", "Cu -0.89 5.87 20.10", "Cu 2.68 5.87 20.10", "Cu 6.25 3.33 20.18", "Cu 2.68 3.33 20.19", "Cu 2.68 0.82 20.49", "Cu 6.26 0.81 20.62", "Cu 4.47 9.77 21.14", "Cu 0.89 9.82 21.18", "Cu 0.90 7.28 21.34", "Cu 4.47 7.27 21.34", "Cu 0.89 4.74 21.38", "Cu 4.48 4.74 21.38", "Cu 4.49 2.20 21.54", "Cu 0.87 2.20 21.55", "Cu -0.93 11.15 22.21", "Cu 2.72 11.15 22.23", "Cu -0.87 8.68 22.56", "Cu 2.66 8.68 22.56", "Cu -0.89 6.14 22.62", "Cu 2.68 6.14 22.62", "Cu 2.68 3.62 22.66", "Cu 6.26 3.58 22.67", "Cu 2.68 1.10 22.84", "Cu 6.26 1.05 23.19", "Cu 4.48 10.01 23.73", "Cu 0.89 10.20 23.83", "Cu 4.47 7.50 23.87", "Cu 0.90 7.54 23.88", "Cu 4.48 4.95 23.88", "Cu 0.89 4.96 23.88", "Cu 4.45 2.40 23.95", "Cu 0.92 2.41 23.95"]}, "notes_on_the_results": {"doubts": ["Few or none of the search's random starts led straight to this form, so a lower one may well exist.", "The grains are distorted even in their middles (an atom's neighbours lie up to 0.17 Å from their places), so the two boundaries interact. ", "Its other forms may differ from it only in their grains' thickness."]}, "run_times": ["search for the boundary's low forms, on the learned potential NEP89 (in LAMMPS) and the learned potential PET-MAD, 4 runs: 927 to 1,423 s each on 16 vCPUs (AMD EPYC).", "r²SCAN relaxation of the bulk, in our DFT code (1 atoms): 13 s on 16 vCPUs (AMD EPYC).", "r²SCAN relaxation of one form of the boundary, with single points of it and of the perfect crystal, in our DFT code, 3 runs (162 to 182 atoms): 275 to 420 s each on 32 vCPUs (AMD EPYC).", "r²SCAN relaxation of one form of the boundary, with single points of it and of the perfect crystal, in our DFT code, 4 runs (82 to 90 atoms): 228 to 337 s each on 16 vCPUs (AMD EPYC).", "r²SCAN single points of the bicrystal and the perfect crystal, in our DFT code (178 atoms): 1,048 s on 32 vCPUs (AMD EPYC).", "search for the weakest cut, on the learned potential PET-MAD (178 atoms): 145 s on 16 vCPUs (AMD EPYC).", "r²SCAN relaxation and single point of the cleaved cell, in our DFT code, 2 runs (178 atoms): 1,923 to 1,941 s each on 32 vCPUs (AMD EPYC).", "PBEsol relaxation of the bulk, in our DFT code (1 atoms): 12 s on 16 vCPUs (AMD EPYC).", "PBEsol single points of the bicrystal and the perfect crystal, in our DFT code (178 atoms): 600 s on 32 vCPUs (AMD EPYC).", "PBEsol single point of the cleaved cell, in our DFT code (178 atoms): 1,045 s on 32 vCPUs (AMD EPYC).", "RPBE relaxation of the bulk, in our DFT code (1 atoms): 13 s on 16 vCPUs (AMD EPYC).", "RPBE single points of the bicrystal and the perfect crystal, in our DFT code (178 atoms): 621 s on 32 vCPUs (AMD EPYC).", "RPBE single point of the cleaved cell, in our DFT code (178 atoms): 1,087 s on 32 vCPUs (AMD EPYC).", "r²SCAN single points of the bicrystal and the perfect crystal, in our DFT code, 2 runs (82 to 88 atoms): 1,626 to 1,855 s each on 16 vCPUs (AMD EPYC)."]}